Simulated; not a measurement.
{"formula": "BiSnSe", "space_group": "P3m1", "property": "Mössbauer parameters", "of": {"nucleus": "119Sn"}, "method": {"name": "r²SCAN+rVV10", "program": "dft", "known_error": "In our tests its isomer shifts missed 27 measured ones by 0.12 mm/s on average, and its splittings were typically a quarter off, and too large for tin(II)."}, "notes": ["The parameters are for atoms at rest. Velocities are for the γ ray of 23.87 keV. The splitting has the sign of eQVzz, for the excited level's tabulated quadrupole moment Q of −132 mb (Stone, IAEA, INDC(NDS)-0833, 2021). A site's number counts its element's sites in the structure's order.", "The isomer shift is against CaSnO₃ or SnO₂, from the density at the nucleus by a straight line that is fitted to the measured shifts of 27 sites. How well it ranks similar crystals hasn't been tested.", "Spin–orbit coupling is left out, which can move the gradients at and beside Bi and Sn. In our tests it moved some heavy elements' by next to nothing, and Bi's in Bi₂Se₃ by over half.", "The remaining notes are on the crystal's structure and ground state.", "Without spin–orbit coupling, the gap in r²SCAN+rVV10 of a compound of Pb, Bi or Po can be far wider than the real one, as it is in PbTe and Bi₂Te₃.", "With spin–orbit coupling a gap in r²SCAN+rVV10 is usually too narrow, so it needn't be nearer the real one than the gap without."], "structure": {"cell": {"a": 4.313, "c": 11.232}, "sites": [["Bi", "1a", 0, 0, 0], ["Bi", "1b", "1/3", "2/3", 0.1532], ["Sn", "1a", 0, 0, 0.486], ["Sn", "1c", "2/3", "1/3", 0.7963], ["Se", "1b", "1/3", "2/3", 0.6747], ["Se", "1c", "2/3", "1/3", 0.3633]], "relaxed_in": "r²SCAN+rVV10", "starting_structure": "a calculated one from the Alexandria database"}, "values": {"sites": {"Sn1": {"isomer_shift_mm_per_s": 3.52, "quadrupole_splitting_mm_per_s": 0.17, "Vzz_1e21_V_per_m2": -2.04, "asymmetry": 0, "Vzz_axis": "along c"}, "Sn2": {"isomer_shift_mm_per_s": 3.29, "quadrupole_splitting_mm_per_s": 0.44, "Vzz_1e21_V_per_m2": -5.25, "asymmetry": 0, "Vzz_axis": "along c"}}, "mean_isomer_shift_mm_per_s": 3.41}, "ground_state": {"method": "r²SCAN+rVV10", "program": "dft", "energy_above_hull_meV_per_atom": 58, "magnetic_order": "none"}, "notes_on_the_results": {"notes": ["By Löwdin's projections, Sn1's valence shell holds 1.86 s and 1.80 p electrons, of which the p orbital along the axis of Vzz holds 0.63 electrons, and the two across it 0.58 each on average; Sn2's valence shell holds 1.80 s and 1.93 p electrons, of which the p orbital along the axis of Vzz holds 0.70 electrons, and the two across it 0.62 each on average. These counts move charge from anions to cations, so they compare only between sites with like neighbours, and to about 0.03 electron. In our tests an imbalance of under 0.2 electron followed the gradient poorly. In a few test crystals an s electron was worth about +3.6 mm/s of shift, and a p electron −0.4.", "The remaining notes are on the crystal's structure and ground state.", "Spin–orbit coupling takes the ground state's density of states at the Fermi level from 0.00 to 0.05 per eV per atom."]}, "run_times": {"this_property": ["r²SCAN+rVV10 single point with electric field gradients (6 atoms, 243 k-points): 15 s on 4 vCPUs (AMD EPYC).", "r²SCAN+rVV10 single point (6 atoms, 243 k-points): 17 s on 4 vCPUs (AMD EPYC).", "Together these used 2.1 vCPU-minutes."]}}